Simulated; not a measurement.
{"formula": "Y5IrRhIn4", "space_group": "Pbam", "property": "random alloy", "of": {"alloy": "Y5(Ir1-xRhx)2In4", "x": 0.5}, "method": {"name": "r²SCAN on a special quasirandom cell of 88 atoms, at 0 K and without the entropy of mixing", "program": "The DFT code, and icet 4.0 for the arrangement", "known_error": "We have no test on such alloys, and in our tests on eight alloys of two metals, the mixing energy missed the measured or fitted one by 17 meV per atom on average, and by 48 in Cu–Au."}, "notes": ["Neither end member was found to have moments, and the cell was calculated without spin.", "The formation energy is relative to hcp Y (ferromagnetic in r²SCAN, unlike the real metal; the moments lower that metal by about 40 meV per Y atom), fcc Ir, fcc Rh and tetragonal In."], "structure": {"cell": {"a": 8.03, "b": 18.158, "c": 3.636}, "sites": [["Y", "2a", 0, 0, 0], ["Y", "4g", 0.1145, 0.412, 0], ["Y", "4g", 0.2425, 0.2216, 0], [{"Ir": 0.5, "Rh": 0.5}, "4h", 0.0161, 0.3047, 0.5], ["In", "4h", 0.0718, 0.85, 0.5], ["In", "4h", 0.2089, 0.569, 0.5]], "relaxed_in": "r²SCAN", "starting_structure": "one between the relaxed Y5Ir2In4 and Y5Rh2In4, both begun in the structure of Y5Ir2In4, which is a calculated one from the Materials Cloud three-dimensional crystals database, as copied in the data set Massive Atomic Diversity"}, "values": {"mixing_energy_meV_per_atom": -0.9, "interaction_parameter_eV_per_shared_site": -0.02, "formation_energy_eV_per_atom": -0.786, "density_g_per_cm3": 7.51, "volume_Å3_per_atom": 24.09, "volume_above_vegards_law_percent": 0.0}, "ground_state": {"method": "r²SCAN", "program": "dft", "energy_above_hull_meV_per_atom": 0}, "notes_on_the_results": {"notes": ["The mixing energy takes the end members on the cell's own k-points, and would be −0.9 meV per atom with them on their usual meshes. In our tests on small cells of metals, the k-points left errors of up to 4 meV per atom in the mixing energy.", "The structure is the supercell's average, in Y5Ir2In4's symmetry, and the atoms lie up to 0.02 Å from its sites. A learned potential took the relaxation's first steps, and DFT finished it."]}, "run_times": {"this_property": ["The learned potential PET-MAD, first guess at the structure, which DFT may not use, 2 runs (22 atoms): 16 to 18 s each on 4 vCPUs.", "r²SCAN single point, 2 runs (22 atoms): 15 s (64 k-points, light settings) and 46 s (20 k-points, spin-polarised) on 4 vCPUs (AMD EPYC).", "r²SCAN single point, 3 runs (22 atoms): from 16 s to 20 s (both of those: 64 k-points, spin-polarised, light settings) on 16 vCPUs (AMD EPYC), summing to 54 s.", "r²SCAN relaxation, 2 runs (22 atoms, 4 steps): 21 s (80 k-points) and 36 s (180 k-points) on 16 vCPUs (AMD EPYC).", "r²SCAN single point with band energies (22 atoms, 96 k-points, bands at 118 k-points): 42 s on 16 vCPUs (AMD EPYC).", "r²SCAN single point with density of states (22 atoms, 32 k-points, 256-point k-mesh for the density of states): 17 s on 16 vCPUs (AMD EPYC).", "r²SCAN+SOC single point with density of states (22 atoms, 32 k-points, 256-point k-mesh for the density of states): 74 s on 16 vCPUs (AMD EPYC).", "r²SCAN single point, 2 runs (22 atoms): 24 s (64 k-points, light settings) and 39 s (20 k-points, spin-polarised) on 4 vCPUs (AMD EPYC).", "r²SCAN single point, 6 runs: from 17 s (22 atoms, 64 k-points, spin-polarised, light settings) to 6.8 min (88 atoms, 60 k-points) on 16 vCPUs (AMD EPYC), summing to 11 min.", "r²SCAN relaxation, 3 runs: from 25 s (22 atoms, 80 k-points, 4 steps) to 5.7 min (88 atoms, 24 k-points, 5 steps) on 16 vCPUs (AMD EPYC), summing to 6.7 min.", "r²SCAN single point with band energies (22 atoms, 96 k-points, bands at 118 k-points): 51 s on 16 vCPUs (AMD EPYC).", "The learned potential PET-MAD, relaxations of the shaken end members, with the choice of their supercell (88 atoms): 64 s on 4 vCPUs (AMD EPYC).", "icet and the learned potential PET-MAD, search for a special quasirandom structure, and its relaxation to start DFT from (88 atoms): 54 s on 4 vCPUs (AMD EPYC).", "Together these used 6.2 vCPU-hours.", "Of these, the runs added for a random alloy's supercell (methods run: a learned potential, r²SCAN) used 5.8 vCPU-hours.", "A calculation may also rest on runs that weren't added for it.", "Its runs, timed or not, include those on its pure end members."]}}